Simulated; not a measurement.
{"formula": "Li4RhOsO6", "space_group": "C2", "property": "band gap", "method": {"name": "HSE06, without phonons or spin–orbit coupling", "program": "dft", "known_error": "In our one test on a magnet of a 4d or 5d metal HSE06's gap was about 2 eV wider than the measured one, and in 44 magnetic insulators of 3d metals it missed by 0.7 eV on average."}, "notes": ["Whether the gap is direct is judged in the zone of the magnetic cell, which is twice as large as the crystal's primitive cell and folds its bands.", "Excitations within a partly filled d shell can absorb light far below this gap.", "Spin–orbit coupling, which is left out, may change this gap.", "The remaining notes are on the crystal's structure and ground state.", "The magnetic orders were compared without spin–orbit coupling, which is strong on Os, and can change which is lowest.", "r²SCAN can choose the wrong magnetic order, or give one to a crystal that really has none."], "values": {"band_gap_eV": 2.52, "gap_type": "indirect", "least_direct_gap_eV": 2.6, "band_gap_with_spin_orbit_eV": null}, "structure": {"cell": {"a": 5.108, "b": 8.832, "c": 5.101, "beta": 109.56}, "sites": [["Li", "2a", 0, 0, 0], ["Li", "2a", 0, 0.3203, 0], ["Li", "2a", 0, 0.6681, 0], ["Li", "2b", 0, 0.1622, 0.5], ["Rh", "2b", 0, 0.8292, 0.5], ["Os", "2b", 0, 0.496, 0.5], ["O", "4c", 0.2337, 0.6568, 0.7377], ["O", "4c", 0.2407, 0.4925, 0.2669], ["O", "4c", 0.2431, 0.3385, 0.7355]], "relaxed_in": "r²SCAN", "starting_structure": "a calculated one from the Open Quantum Materials Database"}, "ground_state": {"method": "r²SCAN", "program": "dft", "energy_above_hull_meV_per_atom": 0, "band_gap_eV": 1.18, "band_gap_with_spin_orbit_eV": 0.89, "magnetic_order": "antiferromagnetic"}, "notes_on_the_results": {"notes": ["HSE06 with spin–orbit coupling isn't set up here for magnets. The change that the coupling makes in r²SCAN would leave a gap of 2.23 eV, but what it does to this partly filled shell there needn't hold in HSE06."]}, "run_times": {"this_property": ["HSE06 single point with band energies (24 atoms, 32 k-points, bands at 5 k-points, spin-polarised): 29 s on 16 vCPUs (AMD EPYC)."]}}